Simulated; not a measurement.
{"formula": "KTlAgF6", "space_group": "C2", "property": "relaxed structure and formation energy", "method": {"name": "r²SCAN", "program": "our DFT code", "known_error": "On oxides and halides in our tests, it missed measured formation enthalpies by 0.07 eV per atom and volumes by 1% on average. Its competing phases and elements may have used any of our builds. Put on one zero, their energies agreed within 0.13 meV per atom in nine of ten, but about one magnetic run in fifty ended in another state."}, "notes": ["A learned potential took the relaxation's first steps, and DFT finished it. No distortion of lower symmetry was looked for, except any that an order of spins or orbitals brings, so the crystal may be unstable against one.", "The values with spin–orbit coupling rest on a further run, with no atom moved and the spins started along c. All the others leave it out. In our tests on six compounds, our DFT code and VASP differed by 0.01 eV per atom on average in the coupling's effect on the formation energy.", "The hull is built from a list of measured and predicted phases of these elements, in the same method. Most of those were relaxed by a learned potential and then loosely by DFT, which in a few left the potential's cell as it was.", "In our tests the cohesive energies of 22 transition metals missed by 0.4 eV per atom on average, and a compound carries its elements' errors in proportion.", "Without spin–orbit coupling, which lowers free atoms of Tl, Pb, Bi and Po, the cohesive energy is too high.", "A label such as F1 counts that element's sites, in the structure's order.", "The formation energy is relative to bcc K, hcp Tl, fcc Ag and F₂ molecules.", "Our list of phases has no other structure of this formula, so none was compared.", "r²SCAN can choose the wrong magnetic order, or give one to a crystal that really has none."], "caution": "Some of these results are doubtful; see the notes after them.", "structure": {"cell": {"a": 6.135, "b": 9.838, "c": 5.471, "beta": 92.37}, "sites": [["K", "2a", 0, 0, 0], ["Tl", "2b", 0, 0.6658, 0.5], ["Ag", "2b", 0, 0.3241, 0.5], ["F", "4c", 0.1427, 0.4889, 0.6977], ["F", "4c", 0.1641, 0.8015, 0.7425], ["F", "4c", 0.1852, 0.1737, 0.6917]], "relaxed_in": "r²SCAN", "before_relaxation": {"source": "a calculated one from the Alexandria database", "space_group": "C2", "cell": {"a": 6.256, "b": 10.085, "c": 5.446, "beta": 92.09}, "sites": [["K", "2a", 0, 0, 0], ["Tl", "2b", 0, 0.6668, 0.5], ["Ag", "2b", 0, 0.3264, 0.5], ["F", "4c", 0.1373, 0.4915, 0.7039], ["F", "4c", 0.1622, 0.8026, 0.7435], ["F", "4c", 0.1843, 0.176, 0.6944]]}}, "values": {"formation_energy_eV_per_atom": -1.991, "energy_above_hull_meV_per_atom": 62, "cohesive_energy_eV_per_atom": 3.22, "band_gap_eV": 1.23, "gap_is_direct": false, "least_direct_gap_eV": 1.26, "density_g_per_cm3": 4.68, "volume_Å3_per_atom": 18.33, "magnetic_order": "ferromagnetic", "kind_of_order_is_decided_in_this_method": false, "net_moment_μB_per_formula_unit": 1.0, "formation_energy_with_spin_orbit_eV_per_atom": -1.978, "band_gap_with_spin_orbit_eV": 1.22, "dimensions_of_bonding": 3, "is_polar": true, "nearest_neighbours_Å": {"Tl–F": 2.11, "Ag–F": 2.12, "K–F": 2.63}, "neighbours": {"K": "6 F (2 at 2.63 and 4 at 2.69 Å) [KF₆ octahedron, angles 84 to 101°]", "Tl": "6 F (2 at 2.11, 2 at 2.21 and 2 at 2.24 Å) [TlF₆ octahedron, angles 76 to 101°]", "Ag": "6 F (4 at 2.12 and 2 at 2.51 Å) [AgF₆ octahedron, uneven bonds, angles 76 to 97°]", "F1": "1 Ag at 2.12 Å, 1 Tl at 2.21 Å (Ag–F–Tl 102°) and 1 K at 2.69 Å", "F2": "1 Tl at 2.11 Å, 1 Ag at 2.51 Å and 1 K at 2.63 Å", "F3": "1 Ag at 2.12 Å, 1 Tl at 2.24 Å (Ag–F–Tl 104°) and 1 K at 2.69 Å"}, "shortest_distances_of_other_pairs_Å": {"Tl–Ag": 3.36}, "lowest_mixture_of_other_formulas": [{"formula": "KTlF4", "space_group": "P3_1", "share_of_atoms": 0.667, "formation_energy_eV_per_atom": -2.416, "structure_is_from": "the Materials Project"}, {"formula": "AgF2", "space_group": "Pbca", "share_of_atoms": 0.333, "formation_energy_eV_per_atom": -1.328, "structure_is_from": "the Materials Project"}], "energy_above_that_mixture_meV_per_atom": 62}, "notes_on_the_results": {"notes": ["The lowest orders that were compared lie within 1 meV per magnetic atom of each other, so in this method the crystal would order only below about 10 K, if at all, unless other pairs of spins couple more strongly.", "Through its 6 F, Tl shares edges with 3 Ag. Through its 6 F, Ag shares edges with 3 Tl. That count leaves out K.", "The magnetic order is undecided, since the lowest states are too close to rank with confidence.", "The gap depends on the order: in r²SCAN and on the same k-points, another state, with opposed spins and no net moment, has a gap that is 0.05 eV wider.", "The band gap is indirect, from the zone-boundary point k = (0, 0, 0.5) to the zone-boundary point k = (0, 1, 0.5). Both edges of the gap belong to the minority spin. The least direct gap within one spin lies at the zone-boundary point k = (0, 1, 0.5). Here k is in the reciprocal axes of the conventional cell.", "Without a U, the gap in r²SCAN of a compound with moments on an open d shell can be several times too narrow."]}, "run_times": {"relaxation_and_ground_state": ["The learned potential PET-MAD, first guess at the structure, which DFT may not use (9 atoms): 14 s on 4 vCPUs (AMD EPYC).", "Our DFT code, r²SCAN single point, 6 runs: from 12 s (9 atoms, 64 k-points, light settings) to 40 s (18 atoms, 32 k-points, spin-polarised, light settings) on 4 vCPUs (Intel Xeon), summing to 2.6 min.", "Our DFT code, r²SCAN single point, 4 runs (spin-polarised): from 9 s (18 atoms, 32 k-points, light settings) to 29 s (18 atoms, 120 k-points) on 16 vCPUs, summing to 73 s.", "Our DFT code, r²SCAN relaxation (9 atoms, 60 k-points, spin-polarised, 7 steps): 16 s on 16 vCPUs (Intel Xeon).", "Our DFT code, r²SCAN single point with band energies, 3 runs (9 atoms, 240 k-points, spin-polarised): from 16 s (bands at 31 k-points) to 35 s (bands at 111 k-points) on 16 vCPUs (Intel Xeon), summing to 71 s.", "Our DFT code, r²SCAN single point with band energies (9 atoms, 36 k-points, bands at 17 k-points, spin-polarised): 37 s on 4 vCPUs (Intel Xeon).", "Our DFT code, r²SCAN+SOC single point with band energies (9 atoms, 36 k-points, bands at 17 k-points): 21 s on 16 vCPUs (Intel Xeon).", "Together these used 62 vCPU-minutes."]}}